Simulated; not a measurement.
{"formula": "C12H17BO4S", "space_group": "P-1", "property": "band gap", "method": {"name": "HSE06, without phonons or spin–orbit coupling, but for the values that name the coupling", "program": "dft", "known_error": "In our tests on crystals of molecules or rare-gas atoms, HSE06's gap was 2 to 4.6 eV narrower than our G₀W₀'s and 3.8 narrower than one measured band gap, though 0.3 above one edge of absorption."}, "notes": ["HSE06's band edges were sought on its k-mesh, at points where the ground state's bands lie at or near their edges, and where its own levels pointed to a narrower gap. So a place that symmetry doesn't fix is usually taken from those bands, and is only rough.", "Coordinates of k are in the reciprocal axes of the conventional cell."], "structure": {"cell": {"a": 7.692, "b": 9.117, "c": 9.901, "alpha": 85.2, "beta": 67.54, "gamma": 80.24}, "sites": [["C", "2i", 0.0088, 0.4251, 0.3157], ["C", "2i", 0.0227, 0.2042, 0.2076], ["C", "2i", 0.0529, 0.6418, 0.773], ["C", "2i", 0.1445, 0.1548, 0.2797], ["C", "2i", 0.1693, 0.6529, 0.9554], ["C", "2i", 0.1785, 0.815, 0.9138], ["C", "2i", 0.2887, 0.1731, 0.7122], ["C", "2i", 0.38, 0.6184, 0.2669], ["C", "2i", 0.4034, 0.7893, 0.4885], ["C", "2i", 0.4254, 0.2242, 0.9344], ["C", "2i", 0.433, 0.7724, 0.2223], ["C", "2i", 0.4977, 0.842, 0.3313], ["H", "2i", 0.0269, 0.4601, 0.6518], ["H", "2i", 0.04, 0.6391, 0.0506], ["H", "2i", 0.1725, 0.8764, 1.0057], ["H", "2i", 0.22, 0.1211, 0.8184], ["H", "2i", 0.2289, 0.2909, 0.7169], ["H", "2i", 0.2492, 0.8026, 0.5206], ["H", "2i", 0.2616, 0.6195, 0.3721], ["H", "2i", 0.2561, 0.1215, 0.6309], ["H", "2i", 0.2933, 0.6022, 0.9794], ["H", "2i", 0.3086, 0.8286, 0.8192], ["H", "2i", 0.297, 0.3039, 0.9487], ["H", "2i", 0.3376, 0.5765, 0.1859], ["H", "2i", 0.3842, 0.1138, 0.9664], ["H", "2i", 0.4366, 0.8559, 0.5595], ["H", "2i", 0.4557, 0.6725, 0.5039], ["H", "2i", 0.5015, 0.5415, 0.2743], ["H", "2i", 0.4886, 0.2532, 1.0084], ["B", "2i", 0.2741, 0.007, 0.2774], ["O", "2i", 0.0161, 0.8819, 0.8792], ["O", "2i", 0.1733, 0.5701, 0.8363], ["O", "2i", 0.2621, 0.875, 0.2275], ["O", "2i", 0.4215, 0.9992, 0.325], ["S", "2i", 0.1609, 0.3011, 0.3725]], "relaxed_in": "r²SCAN+rVV10", "starting_structure": "a measured one from the Crystallography Open Database"}, "values": {"band_gap_eV": 4.43, "gap_type": "indirect, but nearly direct", "valence_top_at": "near k = (−0.34, 0.02, 0.24)", "conduction_bottom_at": "zone-boundary point k = (0.5, 0, 0.5)", "least_direct_gap_eV": 4.45, "least_direct_gap_at": "near k = (0.56, −0.02, 0.26)", "band_gap_with_spin_orbit_eV": 4.43}, "ground_state": {"method": "r²SCAN+rVV10", "program": "dft", "energy_above_hull_meV_per_atom": 194, "band_gap_eV": 3.6, "magnetic_order": "none"}, "notes_on_the_results": {"notes": ["At their nearest, the two edges' k-points lie 0.26 Å⁻¹ apart.", "Spin–orbit coupling doesn't change the gap in r²SCAN on this structure, and so is taken not to change HSE06's."]}, "run_times": {"this_property": ["HSE06 single point with band energies (70 atoms, 12 k-points, bands at 8 k-points): 32 s on 32 vCPUs (Intel Xeon).", "r²SCAN single point, 2 runs (70 atoms): 8 s (18 k-points) and 29 s (75 k-points) on 16 vCPUs (Intel Xeon).", "r²SCAN single point with band energies, 3 runs (70 atoms, 18 k-points): from 14 s (bands at 52 k-points) to 36 s (bands at 78 k-points) on 16 vCPUs, summing to 69 s.", "r²SCAN+SOC single point with band energies (70 atoms, 18 k-points, with a search for the band edges over many further k-points): 48 s on 16 vCPUs (Intel Xeon).", "Together these used 58 vCPU-minutes.", "Of these, the runs added for a study of the band edges with spin–orbit coupling (methods run: r²SCAN, r²SCAN+SOC) used 41 vCPU-minutes.", "A calculation may also rest on runs that weren't added for it."]}}